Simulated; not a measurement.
{"material": "amorphous SiO₂/largely crystalline HfO₂ with an oxide layer of 75% In and 25% Mg", "family": "dipole layers between amorphous silica and largely crystalline hafnia", "design": {"dopant": "Mg", "codopant": "In", "share": 75}, "added_cations_1e14_per_cm2": {"In": 5.44, "Mg": 1.81}, "method": "Learned potentials made this structure. NEP89 quenched the two films, and PET-MAD relaxed them, and then, with every mass set to 25 u, melted the middle of the stack at 5000 K, held it at 3200 K for 4.5 ps, cooled it to 1400 K in 9 ps and then to 100 K, and relaxed it. r²SCAN at 500 eV (PAW, Γ point, dipole correction) then relaxed it for up to 12 steps, towards 0.12 eV/Å. Atoms tagged 0 stayed where the potentials put them, and those tagged 2 moved as one body. The undoped stacks' and crystalline oxides' values were calculated beforehand in the DFT code, with the same PAW files. A threshold shift is the vacuum step of a blank, which is the same stack with a layer of HfO₂, less this stack's.", "check_against_measurements": "This method missed its check: for six elements, differences between mean shifts were 0.32 V off, where 0.25 was allowed and predicting no change gives 0.44. That supports a large change's direction, and not its size. The other quantities are unchecked. No measured shift was compared for In.", "limits": "There is no silicon channel, gate metal or fixed charge, and the layer was put at the interface by hand. The potentials have no explicit long-range electrostatics. PET-MAD's energies favour large dipoles more than r²SCAN's do, so it probably exaggerates differences between layers. The slab's free faces can set its gap. The melt's height is fixed by an assumed volume for each oxide, which the added thickness mostly repeats.", "note": "This is one small glass. Its step scatters from glass to glass by 0.6 to 1.2 V, depending on the layer, so only the mean of many is a prediction. A state's shares are as the DFT code divides it among the atoms, and another division would give other shares.", "zero_of_the_shifts": "The blank only adds HfO₂ to HfO₂, which should shift nothing, yet its vacuum step lies 0.26 ± 0.05 V from that of the stack with no layer, for an unknown cause. So the zero of these shifts is unsure by about that much, and those from the blank were mostly more negative than the measured ones.", "threshold_shift_of_all_cells_V": {"mean": -0.276, "standard_error": 0.065, "cells": 128, "mean_from_the_stack_with_no_layer": -0.012}, "r2SCAN": {"vacuum_step_hafnia_less_silica_eV": -0.849, "slab_gap_eV": 3.133, "highest_filled_state_shares": {"O": 0.95, "Si": 0.0, "Hf": 0.04, "In": 0.01, "Mg": 0.0}, "lowest_empty_state_shares": {"O": 0.54, "Si": 0.04, "Hf": 0.06, "In": 0.36, "Mg": 0.01}, "threshold_shift_V": -0.778, "largest_force_left_eV_per_angstrom": 0.104, "dopants": {"In": {"effective_coordination_number": 4.69, "oxygen_bond_angstrom": 2.123, "share_of_its_oxygens_on_Si": 0.67, "share_of_its_oxygens_on_Hf": 0.44}, "Mg": {"effective_coordination_number": 4.74, "oxygen_bond_angstrom": 1.988, "share_of_its_oxygens_on_Si": 0.9, "share_of_its_oxygens_on_Hf": 0.0}}, "Si_O_Si_bridges": 40, "oxygens_on_one_Si": 17, "O_O_bonds": 0}, "structure_from_the_learned_potentials": {"cell_angstrom": [10.5, 10.5, 29.0], "elements": "O O O Si O Si Si Si O O O O O O Si O Si Si O O O O O O Si O Si O O Si Si Si O Si O O O Si Si O O O O O O O O Si O O O Si O Si O O O O O O Si O Si O Si O Si O Si O Si O O O O O O O Hf O O O O O O Hf Hf Hf O Hf O Hf O O Hf O O O O O O O O O O Hf O O Hf O O O O Hf O Hf Hf O O O O Hf O Hf O O Hf O O O Hf Hf O O Hf Hf Hf Hf O Hf Hf O O Hf O O In O O In In In O O Mg In O O O In Mg O O", "tags": "1010001111111110011110001100010101011111001110111010111000000010011100001121121121221222111112221212112112221122111122222121122111112122222122211111111111111111111", "positions_angstrom": [[6.082, 7.234, 11.691], [4.009, 0.845, 6.042], [10.328, 9.059, 12.766], [4.506, 9.771, 6.157], [3.148, 3.468, 6.51], [2.521, 4.906, 7.106], [2.913, 4.995, 10.028], [9.066, 2.955, 9.554], [3.479, 9.09, 11.626], [4.446, 0.956, 15.265], [7.125, 4.451, 12.473], [7.878, 8.764, 12.871], [1.47, 5.47, 10.522], [5.331, 10.439, 12.793], [3.065, 7.824, 14.923], [4.399, 2.02, 8.402], [7.486, 9.611, 6.349], [4.128, 2.362, 10.005], [0.923, 6.638, 12.892], [3.78, 0.994, 10.782], [8.932, 0.53, 11.708], [7.993, 0.663, 6.207], [10.472, 0.589, 6.592], [8.596, 8.468, 5.934], [4.593, 10.206, 11.303], [6.479, 5.226, 10.079], [9.773, 7.464, 6.49], [3.448, 8.718, 5.446], [9.188, 4.302, 8.62], [0.172, 6.418, 14.442], [3.411, 1.947, 7.105], [5.697, 0.397, 14.385], [0.634, 7.739, 5.601], [10.076, 1.64, 12.046], [2.069, 1.305, 7.763], [9.232, 5.893, 13.807], [9.488, 6.16, 11.046], [9.02, 9.434, 11.916], [8.456, 1.825, 14.796], [7.702, 2.946, 10.362], [2.666, 6.396, 6.398], [0.243, 10.16, 8.987], [8.955, 8.828, 10.38], [2.898, 3.385, 10.218], [1.023, 1.1, 12.448], [9.349, 5.873, 6.417], [5.682, 9.795, 10.152], [0.518, 6.528, 11.306], [0.868, 7.965, 10.47], [8.902, 1.745, 8.486], [5.297, 3.021, 10.913], [9.834, 4.478, 7.131], [4.04, 5.888, 10.772], [6.632, 3.914, 11.018], [10.151, 2.668, 10.762], [1.863, 9.152, 7.286], [10.144, 7.732, 8.067], [6.03, 9.548, 5.576], [9.42, 3.087, 6.326], [0.948, 4.583, 7.28], [9.185, 1.55, 6.885], [3.348, 5.159, 8.463], [5.503, 6.48, 10.393], [7.209, 9.273, 7.911], [2.166, 7.961, 6.172], [1.855, 6.76, 15.085], [10.277, 8.637, 9.43], [2.448, 9.303, 14.589], [1.078, 0.036, 7.647], [4.611, 9.432, 7.755], [5.838, 8.989, 8.709], [5.655, 7.423, 9.098], [3.574, 2.663, 18.225], [1.013, 6.431, 17.684], [1.765, 4.281, 23.502], [9.163, 0.661, 15.651], [5.887, 7.703, 19.865], [4.204, 0.772, 23.552], [9.804, 0.458, 17.64], [6.158, 2.473, 17.997], [1.8, 2.534, 21.545], [8.276, 4.232, 19.695], [1.764, 0.781, 23.498], [7.016, 7.775, 23.502], [0.57, 0.8, 19.758], [5.641, 4.275, 22.028], [0.393, 4.278, 22.026], [8.309, 6.024, 23.126], [0.983, 4.266, 19.905], [7.631, 2.398, 19.422], [8.525, 9.157, 17.329], [1.828, 6.128, 19.522], [4.221, 7.333, 13.938], [4.206, 4.274, 23.552], [5.641, 0.773, 22.029], [9.454, 0.777, 23.554], [5.813, 9.566, 18.046], [1.802, 9.526, 21.544], [0.571, 9.328, 17.864], [9.457, 4.276, 23.552], [3.38, 9.816, 17.766], [0.555, 7.752, 19.87], [9.772, 2.529, 21.736], [1.236, 3.716, 17.42], [8.438, 7.694, 19.478], [8.308, 9.524, 23.128], [9.778, 9.529, 21.738], [4.524, 2.524, 21.739], [7.293, 9.366, 19.41], [3.305, 5.423, 18.374], [7.051, 6.026, 21.543], [9.776, 6.026, 21.733], [3.101, 7.885, 19.509], [2.159, 5.204, 16.511], [5.883, 6.144, 17.686], [4.91, 4.177, 18.027], [8.306, 2.526, 23.129], [4.526, 9.523, 21.736], [7.052, 9.52, 21.545], [7.016, 4.278, 23.499], [1.766, 7.775, 23.496], [4.675, 0.882, 18.497], [1.802, 6.023, 21.54], [9.853, 7.631, 17.922], [8.744, 5.883, 17.694], [4.526, 6.024, 21.736], [0.39, 0.779, 22.029], [8.475, 0.468, 19.28], [5.998, 0.764, 19.96], [5.699, 4.489, 19.828], [1.907, 9.631, 19.388], [1.679, 2.451, 19.107], [9.458, 7.774, 23.549], [1.261, 1.204, 17.227], [0.393, 7.775, 22.024], [5.644, 7.773, 22.029], [3.057, 6.023, 23.124], [3.056, 2.525, 23.127], [4.206, 7.773, 23.553], [7.331, 5.924, 19.363], [3.057, 9.522, 23.126], [7.05, 2.524, 21.546], [7.013, 0.774, 23.499], [4.61, 7.933, 18.233], [9.251, 2.414, 18.049], [6.934, 6.953, 14.508], [2.624, 0.292, 16.02], [9.998, 7.599, 15.529], [4.149, 4.631, 16.032], [7.94, 6.552, 12.319], [9.661, 4.159, 16.971], [8.172, 8.599, 15.189], [0.408, 4.972, 15.338], [3.115, 0.797, 19.754], [5.82, 8.321, 13.295], [1.704, 9.648, 12.393], [6.246, 9.495, 14.982], [3.815, 7.542, 16.383], [9.341, 2.326, 13.417], [5.384, 6.168, 15.45], [8.6, 4.148, 13.706], [6.948, 1.445, 14.313], [8.367, 3.304, 15.48]]}, "structure_after_r2SCAN": {"cell_angstrom": [10.5, 10.5, 29.0], "elements": "O O O Si O Si Si Si O O O O O O Si O Si Si O O O O O O Si O Si O O Si Si Si O Si O O O Si Si O O O O O O O O Si O O O Si O Si O O O O O O Si O Si O Si O Si O Si O Si O O O O O O O Hf O O O O O O Hf Hf Hf O Hf O Hf O O Hf O O O O O O O O O O Hf O O Hf O O O O Hf O Hf Hf O O O O Hf O Hf O O Hf O O O Hf Hf O O Hf Hf Hf Hf O Hf Hf O O Hf O O In O O In In In O O Mg In O O O In Mg O O", "tags": "1010001111111110011110001100010101011111001110111010111000000010011100001121121121221222111112221212112112221122111122222121122111112122222122211111111111111111111", "positions_angstrom": [[6.213, 7.187, 11.561], [4.009, 0.845, 6.042], [10.297, 9.037, 12.682], [4.506, 9.771, 6.157], [3.148, 3.468, 6.51], [2.521, 4.906, 7.106], [2.951, 4.979, 10.016], [9.142, 2.953, 9.543], [3.531, 8.963, 11.395], [4.647, 0.805, 15.302], [7.026, 4.451, 12.481], [7.869, 8.846, 12.706], [1.455, 5.419, 10.337], [5.26, 10.373, 12.729], [3.27, 7.522, 14.526], [4.399, 2.02, 8.402], [7.486, 9.611, 6.349], [4.157, 2.307, 10.007], [0.984, 6.656, 12.633], [3.739, 0.935, 10.728], [9.049, 0.522, 11.45], [7.993, 0.663, 6.207], [10.472, 0.589, 6.592], [8.596, 8.468, 5.934], [4.582, 10.158, 11.218], [6.387, 5.103, 10.0], [9.773, 7.464, 6.49], [3.448, 8.718, 5.446], [9.188, 4.302, 8.62], [0.327, 6.221, 14.164], [3.411, 1.947, 7.105], [5.813, 0.297, 14.264], [0.634, 7.739, 5.601], [10.249, 1.551, 11.852], [2.069, 1.305, 7.763], [9.399, 5.68, 13.517], [9.488, 6.149, 10.826], [9.033, 9.452, 11.776], [8.582, 1.651, 14.545], [7.885, 3.014, 10.51], [2.666, 6.396, 6.398], [0.243, 10.16, 8.987], [8.939, 8.77, 10.287], [2.997, 3.39, 10.286], [1.156, 0.91, 12.228], [9.349, 5.873, 6.417], [5.742, 9.828, 10.118], [0.515, 6.482, 11.092], [0.903, 7.966, 10.364], [8.902, 1.745, 8.486], [5.414, 2.827, 10.881], [9.834, 4.478, 7.131], [4.037, 5.902, 10.774], [6.638, 3.861, 11.012], [10.345, 2.633, 10.616], [1.863, 9.152, 7.286], [10.144, 7.732, 8.067], [6.03, 9.548, 5.576], [9.42, 3.087, 6.326], [0.948, 4.583, 7.28], [9.185, 1.55, 6.885], [3.348, 5.159, 8.463], [5.515, 6.43, 10.346], [7.209, 9.273, 7.911], [2.166, 7.961, 6.172], [2.043, 6.495, 14.693], [10.269, 8.647, 9.379], [2.663, 9.015, 14.21], [1.078, 0.036, 7.647], [4.611, 9.432, 7.755], [5.838, 8.989, 8.709], [5.655, 7.423, 9.098], [3.842, 2.398, 17.765], [1.255, 6.101, 17.215], [2.031, 3.963, 22.975], [9.252, 0.392, 15.301], [6.159, 7.379, 19.356], [4.47, 0.454, 23.025], [10.054, 0.19, 17.318], [6.433, 2.153, 17.426], [2.066, 2.217, 21.019], [8.559, 3.952, 19.168], [2.03, 0.463, 22.972], [7.282, 7.458, 22.976], [0.822, 0.466, 19.256], [5.907, 3.957, 21.502], [0.659, 3.96, 21.5], [8.576, 5.706, 22.6], [1.247, 3.959, 19.39], [7.84, 2.133, 18.928], [8.767, 8.93, 17.004], [2.116, 5.811, 19.007], [4.424, 7.075, 13.526], [4.472, 3.956, 23.026], [5.907, 0.456, 21.503], [9.72, 0.459, 23.028], [6.057, 9.229, 17.552], [2.068, 9.208, 21.018], [0.856, 9.047, 17.349], [9.723, 3.958, 23.026], [3.617, 9.435, 17.269], [0.829, 7.444, 19.356], [10.039, 2.211, 21.21], [1.53, 3.426, 16.929], [8.7, 7.403, 19.036], [8.574, 9.206, 22.601], [10.044, 9.211, 21.212], [4.791, 2.206, 21.212], [7.543, 9.076, 18.902], [3.594, 5.114, 17.865], [7.317, 5.709, 21.017], [10.042, 5.709, 21.206], [3.376, 7.556, 19.039], [2.439, 4.896, 16.022], [6.153, 5.821, 17.179], [5.197, 3.849, 17.489], [8.573, 2.208, 22.603], [4.792, 9.205, 21.21], [7.318, 9.203, 21.019], [7.282, 3.96, 22.973], [2.032, 7.457, 22.969], [4.938, 0.574, 17.884], [2.068, 5.705, 21.014], [10.129, 7.344, 17.489], [8.993, 5.64, 17.229], [4.792, 5.706, 21.21], [0.656, 0.462, 21.502], [8.706, 0.215, 18.907], [6.207, 0.477, 19.41], [5.995, 4.118, 19.302], [2.195, 9.299, 18.886], [1.961, 2.143, 18.615], [9.724, 7.456, 23.022], [1.445, 0.978, 16.796], [0.659, 7.457, 21.498], [5.91, 7.455, 21.503], [3.323, 5.705, 22.598], [3.322, 2.208, 22.601], [4.472, 7.455, 23.026], [7.597, 5.641, 18.851], [3.324, 9.205, 22.6], [7.316, 2.206, 21.02], [7.279, 0.457, 22.973], [4.87, 7.596, 17.75], [9.536, 2.131, 17.641], [7.154, 6.928, 14.236], [2.734, -0.034, 15.65], [10.181, 7.403, 15.215], [4.419, 4.299, 15.5], [8.035, 6.523, 12.223], [9.955, 3.905, 16.639], [8.397, 8.604, 14.891], [0.604, 4.723, 14.937], [3.369, 0.481, 19.174], [5.935, 8.297, 13.131], [1.712, 9.392, 12.145], [6.379, 9.396, 14.804], [4.031, 7.153, 15.945], [9.496, 2.203, 13.215], [5.648, 5.832, 14.92], [8.652, 3.988, 13.499], [7.058, 1.331, 14.049], [8.493, 3.108, 15.258]]}, "run_times": ["melt and quench of 2 cells with the learned potential PET-MAD, 64 runs (163 atoms): 2,043 to 5,865 s each on 4 vCPUs (AMD EPYC, Intel Xeon).", "r²SCAN relaxation, 128 runs (163 atoms): 87 to 713 s each on 16 vCPUs (AMD EPYC, Intel Xeon).", "HSE06 single point, 4 runs (163 atoms): 634 to 851 s each on 16 vCPUs (AMD EPYC, Intel Xeon)."]}